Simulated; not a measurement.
{"formula": "Hf4Ta2C3As3", "space_group": "C2/c", "property": "relaxed structure and formation energy", "method": {"name": "r²SCAN", "program": "dft", "known_error": "On compounds other than oxides and halides in our tests, it missed measured formation enthalpies by 0.06 eV per atom and volumes by 1.6% on average. Its competing phases and elements may have used any of our builds. Put on one zero, their energies agreed within 0.13 meV per atom in nine of ten, but about one magnetic run in fifty ended in another state."}, "notes": ["A learned potential took the relaxation's first steps, and DFT finished it. No distortion of lower symmetry was looked for, except any that an order of spins or orbitals brings, so the crystal may be unstable against one.", "The values with spin–orbit coupling rest on a further run, with no atom moved. All the others leave it out.", "The hull is built from a list of measured and predicted phases of these elements, in the same method. Most of those were relaxed by a learned potential and then loosely by DFT, which in a few left the potential's cell as it was.", "In our tests the cohesive energies of 22 transition metals missed by 0.4 eV per atom on average, and a compound carries its elements' errors in proportion.", "The states at the Fermi level are averaged over about 0.1 eV.", "A label such as Hf1 counts that element's sites, in the structure's order.", "Our list of phases has no other structure of this formula, so none was compared."], "values": {"formation_energy_eV_per_atom": -0.987, "energy_above_hull_meV_per_atom": 14, "cohesive_energy_eV_per_atom": 7.06, "band_gap_eV": 0.0, "states_at_fermi_level_per_eV_per_atom": 0.25, "unenhanced_sommerfeld_coefficient_mJ_per_K2_per_mol_of_atoms": 0.58, "density_g_per_cm3": 12.19, "volume_Å3_per_atom": 15.17, "magnetic_order": "none", "formation_energy_with_spin_orbit_eV_per_atom": -0.987, "band_gap_with_spin_orbit_eV": 0.0, "states_at_fermi_level_with_spin_orbit_per_eV_per_atom": 0.25, "dimensions_of_bonding": 3, "is_polar": false, "nearest_neighbours_Å": {"Ta–C": 2.25, "Hf–C": 2.31, "Ta–As": 2.69}, "neighbours": {"Hf1 and Hf2": "3 C at 2.31 to 2.32 Å, 3 As at 2.69 to 2.71 Å, 4 Ta at 3.07 to 3.42 Å and 6 Hf at 3.13 to 3.63 Å [HfC₃As₃ octahedron, angles 79 to 95°]", "Ta": "3 C at 2.25 Å, 3 As (2 at 2.69 and 1 at 2.70 Å), 1 Ta at 3.00 Å and 8 Hf (2 at 3.07, 4 at 3.38 and 2 at 3.42 Å) [TaC₃As₃ octahedron, angles 75 to 98°]", "C1": "2 Ta at 2.25 Å and 4 Hf at 2.32 Å", "C2": "2 Ta at 2.25 Å and 4 Hf (2 at 2.31 and 2 at 2.32 Å)", "As1 and As2": "2 Ta at 2.69 to 2.70 Å and 4 Hf at 2.69 to 2.71 Å"}, "lowest_mixture_of_other_formulas": [{"formula": "HfAs", "space_group": "P6_3/mmc", "share_of_atoms": 0.333, "formation_energy_eV_per_atom": -1.151, "structure_is_from": "the Materials Project"}, {"formula": "HfTaC2", "space_group": "R-3m", "share_of_atoms": 0.333, "formation_energy_eV_per_atom": -0.931, "structure_is_from": "the Materials Project"}, {"formula": "HfTaCAs", "space_group": "P-3m1", "share_of_atoms": 0.333, "formation_energy_eV_per_atom": -0.924, "structure_is_from": "OQMD"}], "energy_above_that_mixture_meV_per_atom": 14}, "structure": {"cell": {"a": 10.171, "b": 5.879, "c": 12.639, "beta": 105.53}, "sites": [["Hf", "8f", 0.117, 0.0808, 0.1008], ["Hf", "8f", 0.2151, 0.0846, 0.3992], ["Ta", "8f", 0.0536, 0.4156, 0.9077], ["C", "4c", 0.25, 0.25, 0], ["C", "8f", 0.0825, 0.2525, 0.5], ["As", "4e", 0, 0.9047, 0.25], ["As", "8f", 0.1607, 0.4225, 0.2496]], "relaxed_in": "r²SCAN", "before_relaxation": {"source": "a calculated one from the Open Quantum Materials Database", "space_group": "C2/c", "cell": {"a": 10.161, "b": 5.871, "c": 12.772, "beta": 105.37}, "sites": [["Hf", "8f", 0.1167, 0.0809, 0.1], ["Hf", "8f", 0.2153, 0.0847, 0.4], ["Ta", "8f", 0.054, 0.4153, 0.9081], ["C", "4c", 0.25, 0.25, 0], ["C", "8f", 0.0824, 0.2529, 0.5], ["As", "4e", 0, 0.9056, 0.25], ["As", "8f", 0.161, 0.4227, 0.2496]]}}, "notes_on_the_results": {"notes": ["Through its 3 C and 3 As, each Hf shares a face with 1 Hf, edges with 5 Hf and 4 Ta, and corners with 5 Hf (Hf–C/As–Hf 134 to 180°) and 4 Ta. Through its 3 C and 3 As, Ta shares a face with 1 Ta, edges with 8 Hf and 1 Ta, and corners with 8 Hf and 1 Ta (Ta–C–Ta 180°).", "The formation energy is relative to hcp Hf, bcc Ta, graphite and black As (not its usual form).", "The relaxed crystal is itself among the listed phases, one from OQMD.", "No lower state came from starting with parallel or opposed spins."]}, "run_times": {"relaxation_and_ground_state": ["The learned potential PET-MAD, first guess at the structure, which DFT may not use (24 atoms): 16 s on 4 vCPUs (AMD EPYC).", "r²SCAN single point, 12 runs: from 9 s (24 atoms, 100 k-points, light settings) to 90 s (48 atoms, 50 k-points, spin-polarised, light settings) on 16 vCPUs, summing to 7.3 min.", "r²SCAN relaxation, 2 runs (24 atoms): 73 s (288 k-points, 4 steps) and 2.0 min (120 k-points, 6 steps) on 16 vCPUs (Intel Xeon).", "r²SCAN single point with band energies (24 atoms, 144 k-points, bands at 202 k-points): 1.9 min on 16 vCPUs (Intel Xeon).", "r²SCAN single point with density of states (24 atoms, 50 k-points, 400-point k-mesh for the density of states): 27 s on 16 vCPUs (Intel Xeon).", "r²SCAN+SOC single point with density of states (24 atoms, 50 k-points, 400-point k-mesh for the density of states): 7.7 min on 16 vCPUs (Intel Xeon).", "Together these used 5.5 vCPU-hours."]}}